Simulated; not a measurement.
{"material": "β-Ga₂O₃/β-Al₁.₅In₀.₅O₃ on β-Ga₂O₃(−201)", "family": "junctions of β-Ga₂O₃'s alloys", "design": {"substrate": "beta-Ga2O3", "face": "-201", "first": "beta-Ga2O3", "second": "beta-Al1.5In0.5O3"}, "junction": "β-Ga₂O₃/β-Al₁.₅In₀.₅O₃ on β-Ga₂O₃(−201)", "structure": "β-gallia", "substrate": "β-Ga₂O₃", "face": "(−201)", "method": {"program": "dft", "version": "0.2.0 for most permittivities and relaxations of superlattices", "settings": "PAW at 520 eV. Each layer is relaxed in r²SCAN as a strained bulk crystal. Its band edges are those of a dielectric-dependent hybrid, which is PBE0 with its share of exact exchange set once to the inverse of the layer's electronic permittivity in r²SCAN. r²SCAN adds the shifts from a finer k-mesh and from spin–orbit coupling. The potentials at the atoms of an r²SCAN superlattice line up the two layers, whose middles are held while the interfaces relax, and the barriers are the mean of its two interfaces'."}, "check_against_measurements": {"summary": "The barrier for electrons was compared with 10 measured junctions of β-(Al,Ga)₂O₃ on β-Ga₂O₃ (Bhuiyan et al., 2020, 2021 and 2023; Wakabayashi et al., 2018), each a valence offset from photoemission plus measured gaps, with up to 52% Al, which was rounded to eighths. Its mean error was 0.07 eV in a value and 0.12 eV in a change between two junctions, but nine of the ten come from one laboratory and are uncertain by 0.15 to 0.2 eV, and four are on (100), which isn't offered here since its calculated value depends by up to 0.2 eV on where the alloy's cell is cut. The barrier for holes, on which the type of alignment rests, failed its check, and the face's effect, alloys with In or more Al, other substrates and the gaps are unchecked.", "properties": {"barrier for electrons": {"bar": "met", "least_change_taken_as_resolved": "0.2 eV"}}, "failed": {"barrier for holes": "an error in a change of 0.133 eV, against a bar of 0.06 and 0.125 for predicting no change"}}, "warnings": "An alloy is one small ordered cell, the interfaces are undoped, and the atoms don't vibrate. Whether a layer could be grown, or would relax its strain, separate or take another structure, is untested.", "definitions": "The barrier for electrons is the second layer's conduction edge less the first's, and that for holes is the first's valence edge less the second's. Of the four methods, the last is the result, and the only one that the check against measurements speaks of. The substrate only sets the lattice in the plane. Strain is positive under tension, against a lattice that in an alloy is interpolated linearly between calculated ones.", "barriers_from_the_first_layer_into_the_second_eV": {"r²SCAN": {"electrons": 0.975, "holes": -0.309}, "HSE06": {"electrons": 0.848, "holes": -0.274}, "dielectric-dependent hybrid": {"electrons": 1.009, "holes": 0.047}, "that hybrid with spin–orbit coupling": {"electrons": 1.009, "holes": 0.047}}, "calculated_alignment": "between straddling and staggered, as one barrier is under 0.1 eV", "layers": [{"material": "β-Ga₂O₃", "is_an_ordered_model_of_an_alloy": false, "strains_along_the_cell_vectors_in_the_plane_percent": [0.0, 0.0], "principal_strains_in_the_plane_percent": [0.0, 0.0], "strain_along_the_growth_percent": -0.01, "mean_bonds_A": {"Ga–O": 1.998, "Ga–O in tetrahedra": 1.844}, "electronic_permittivity_r2scan": 3.77, "share_of_exact_exchange": 0.265, "orbitals_of_the_edges_r2scan": {"valence": {"O 2p": 0.986, "Ga 4p": 0.005, "Ga 3d": 0.007}, "conduction": {"O 2s": 0.318, "O 2p": 0.009, "Ga 4s": 0.66, "Ga 4p": 0.012}}, "gap_eV": {"r²SCAN": 3.023, "HSE06": 4.173, "dielectric-dependent hybrid": 5.05, "that hybrid with spin–orbit coupling": 5.05}, "structure_before_relaxing_A": {"symbols": ["O", "O", "O", "O", "O", "O", "O", "O", "O", "O", "O", "O", "Ga", "Ga", "Ga", "Ga", "Ga", "Ga", "Ga", "Ga"], "cell": [[14.736743, 0.0, 0.0], [0.0, 3.039, 0.0], [3.426622, 0.0, 4.690708]], "positions": [[3.293034, 0.0, 1.017884], [10.661405, 1.5195, 1.017884], [13.059038, 0.0, 1.031956], [5.690666, 1.5195, 1.031956], [8.21748, 0.0, 1.243038], [15.585851, 1.5195, 1.243038], [9.945886, 0.0, 3.44767], [2.577514, 1.5195, 3.44767], [5.104328, 0.0, 3.658752], [12.4727, 1.5195, 3.658752], [14.870332, 0.0, 3.672824], [7.50196, 1.5195, 3.672824], [5.031053, 0.0, 0.028144], [12.399424, 1.5195, 0.028144], [13.132313, 0.0, 4.662564], [5.763942, 1.5195, 4.662564], [14.729686, 0.0, 1.805923], [7.361314, 1.5195, 1.805923], [3.43368, 0.0, 2.884785], [10.802051, 1.5195, 2.884785]]}, "structure_after_relaxing_A": {"symbols": ["O", "O", "O", "O", "O", "O", "O", "O", "O", "O", "O", "O", "Ga", "Ga", "Ga", "Ga", "Ga", "Ga", "Ga", "Ga"], "cell": [[14.736743, 0.0, 0.0], [0.0, 3.039, 0.0], [3.426225, 0.0, 4.690446]], "positions": [[3.297421, 0.0, 1.017088], [10.665793, 1.5195, 1.017088], [13.067988, 0.0, 1.028597], [5.699616, 1.5195, 1.028597], [8.21696, 0.0, 1.236685], [15.585331, 1.5195, 1.236685], [9.946008, 0.0, 3.453761], [2.577637, 1.5195, 3.453761], [5.09498, 0.0, 3.661849], [12.463352, 1.5195, 3.661849], [14.865547, 0.0, 3.673358], [7.497175, 1.5195, 3.673358], [5.039426, 0.0, 0.014017], [12.407798, 1.5195, 0.014017], [13.123541, 0.0, 4.676429], [5.75517, 1.5195, 4.676429], [14.726074, 0.0, 1.811683], [7.357702, 1.5195, 1.811683], [3.436894, 0.0, 2.878763], [10.805266, 1.5195, 2.878763]]}}, {"material": "β-Al₁.₅In₀.₅O₃", "is_an_ordered_model_of_an_alloy": true, "strains_along_the_cell_vectors_in_the_plane_percent": [-0.7, 0.13], "principal_strains_in_the_plane_percent": [-0.7, 0.13], "strain_along_the_growth_percent": 0.64, "mean_bonds_A": {"In–O": 2.135, "Al–O": 1.966, "Al–O in tetrahedra": 1.773}, "electronic_permittivity_r2scan": 3.22, "share_of_exact_exchange": 0.311, "orbitals_of_the_edges_r2scan": {"valence": {"O 2p": 0.969, "Al 3p": 0.02}, "conduction": {"O 2s": 0.283, "O 2p": 0.094, "In 5s": 0.316, "In 5p": 0.022, "Al 3s": 0.277, "Al 3p": 0.008}}, "gap_eV": {"r²SCAN": 3.689, "HSE06": 4.748, "dielectric-dependent hybrid": 6.105, "that hybrid with spin–orbit coupling": 6.107}, "structure_before_relaxing_A": {"symbols": ["O", "O", "O", "O", "O", "O", "O", "O", "O", "O", "O", "O", "In", "Al", "In", "Al", "Al", "Al", "Al", "Al"], "cell": [[14.736743, 0.0, 0.0], [0.0, 3.039, 0.0], [3.419624, 0.0, 4.662337]], "positions": [[3.291515, 0.0, 1.011727], [10.659887, 1.5195, 1.011727], [13.057498, 0.0, 1.025714], [5.689126, 1.5195, 1.025714], [8.215625, 0.0, 1.235519], [15.583997, 1.5195, 1.235519], [9.940742, 0.0, 3.426818], [2.57237, 1.5195, 3.426818], [5.098869, 0.0, 3.636623], [12.467241, 1.5195, 3.636623], [14.864852, 0.0, 3.65061], [7.496481, 1.5195, 3.65061], [5.031011, 0.0, 0.027974], [12.399382, 1.5195, 0.027974], [13.125357, 0.0, 4.634363], [5.756985, 1.5195, 4.634363], [14.726992, 0.0, 1.795], [7.35862, 1.5195, 1.795], [3.429376, 0.0, 2.867337], [10.797747, 1.5195, 2.867337]]}, "structure_after_relaxing_A": {"symbols": ["O", "O", "O", "O", "O", "O", "O", "O", "O", "O", "O", "O", "In", "Al", "In", "Al", "Al", "Al", "Al", "Al"], "cell": [[14.736743, 0.0, 0.0], [0.0, 3.039, 0.0], [3.430259, 0.0, 4.684095]], "positions": [[3.108828, -0.0, 1.102677], [10.919621, 1.5195, 1.043798], [13.232139, 0.0, 0.911394], [5.725048, 1.5195, 1.155835], [8.078331, -0.0, 1.393071], [15.531654, 1.5195, 1.266395], [10.088671, 0.0, 3.291024], [2.635349, 1.5195, 3.4177], [4.934863, -0.0, 3.772701], [12.441954, 1.5195, 3.52826], [15.058174, 0.0, 3.581418], [7.247382, 1.5195, 3.640297], [4.973651, -0.0, -0.023562], [12.570329, 1.5195, -0.033786], [13.193351, 0.0, 4.707657], [5.596673, 1.5195, 4.717881], [14.787523, 0.0, 1.78316], [7.28873, 1.5195, 1.870573], [3.379479, -0.0, 2.900934], [10.878273, 1.5195, 2.813522]]}}], "superlattice": {"thicknesses_A": {"β-Al₁.₅In₀.₅O₃": 14.1, "β-Ga₂O₃": 14.1}, "atoms_held": [1, 4, 7, 10, 13, 16, 19, 22, 25, 28, 31, 34, 37, 40, 43, 46, 49, 52, 55, 58, 61, 64, 67, 70, 73, 76, 79, 82, 85, 88, 91, 94, 97, 100, 103, 106, 109, 112, 115, 118], "structure_before_relaxing_A": {"symbols": ["O", "O", "O", "O", "O", "O", "O", "O", "O", "O", "O", "O", "O", "O", "O", "O", "O", "O", "O", "O", "O", "O", "O", "O", "O", "O", "O", "O", "O", "O", "O", "O", "O", "O", "O", "O", "In", "In", "In", "Al", "Al", "Al", "In", "In", "In", "Al", "Al", "Al", "Al", "Al", "Al", "Al", "Al", "Al", "Al", "Al", "Al", "Al", "Al", "Al", "O", "O", "O", "O", "O", "O", "O", "O", "O", "O", "O", "O", "O", "O", "O", "O", "O", "O", "O", "O", "O", "O", "O", "O", "O", "O", "O", "O", "O", "O", "O", "O", "O", "O", "O", "O", "Ga", "Ga", "Ga", "Ga", "Ga", "Ga", "Ga", "Ga", "Ga", "Ga", "Ga", "Ga", "Ga", "Ga", "Ga", "Ga", "Ga", "Ga", "Ga", "Ga", "Ga", "Ga", "Ga", "Ga"], "cell": [[14.736743, 0.0, 0.0], [0.0, 3.039, 0.0], [5.832709, 0.0, 28.123623]], "positions": [[3.108828, 0.0, 1.102677], [6.539087, 0.0, 5.786772], [9.969346, 0.0, 10.470867], [10.919621, 1.5195, 1.043798], [14.34988, 1.5195, 5.727893], [3.043396, 1.5195, 10.411988], [13.232139, 0.0, 0.911394], [1.925655, 0.0, 5.595489], [5.355914, 0.0, 10.279584], [5.725048, 1.5195, 1.155835], [9.155307, 1.5195, 5.83993], [12.585566, 1.5195, 10.524025], [8.078331, 0.0, 1.393071], [11.50859, 0.0, 6.077166], [14.938849, 0.0, 10.761261], [0.794911, 1.5195, 1.266395], [4.22517, 1.5195, 5.95049], [7.655429, 1.5195, 10.634585], [10.088671, 0.0, 3.291024], [13.51893, 0.0, 7.975119], [16.949189, 0.0, 12.659214], [2.635349, 1.5195, 3.4177], [6.065608, 1.5195, 8.101795], [9.495867, 1.5195, 12.78589], [4.934863, 0.0, 3.772701], [8.365122, 0.0, 8.456796], [11.795381, 0.0, 13.140891], [12.441954, 1.5195, 3.52826], [15.872213, 1.5195, 8.212355], [4.565729, 1.5195, 12.89645], [15.058174, 0.0, 3.581418], [3.75169, 0.0, 8.265513], [7.181949, 0.0, 12.949608], [7.247382, 1.5195, 3.640297], [10.677641, 1.5195, 8.324392], [14.1079, 1.5195, 13.008487], [10.80636, 0.0, 28.100061], [8.40391, 0.0, 4.660533], [11.834169, 0.0, 9.344628], [18.403038, 1.5195, 28.089837], [1.263845, 1.5195, 4.650309], [4.694104, 1.5195, 9.334404], [13.193351, 0.0, 4.707657], [16.62361, 0.0, 9.391752], [5.317126, 0.0, 14.075847], [5.596673, 1.5195, 4.717881], [9.026932, 1.5195, 9.401976], [12.457191, 1.5195, 14.086071], [14.787523, 0.0, 1.78316], [3.481039, 0.0, 6.467255], [6.911298, 0.0, 11.15135], [7.28873, 1.5195, 1.870573], [10.718989, 1.5195, 6.554668], [14.149248, 1.5195, 11.238763], [3.379479, 0.0, 2.900934], [6.809738, 0.0, 7.585029], [10.239997, 0.0, 12.269124], [10.878273, 1.5195, 2.813522], [14.308532, 1.5195, 7.497617], [3.002048, 1.5195, 12.181712], [13.588198, 0.0, 15.069373], [17.014423, 0.0, 19.759819], [5.703905, 0.0, 24.450265], [6.219827, 1.5195, 15.069373], [9.646052, 1.5195, 19.759819], [13.072277, 1.5195, 24.450265], [8.622022, 0.0, 15.080882], [12.048247, 0.0, 19.771328], [15.474472, 0.0, 24.461774], [15.990393, 1.5195, 15.080882], [4.679875, 1.5195, 19.771328], [8.1061, 1.5195, 24.461774], [3.770994, 0.0, 15.28897], [7.197219, 0.0, 19.979416], [10.623444, 0.0, 24.669862], [11.139365, 1.5195, 15.28897], [14.56559, 1.5195, 19.979416], [17.991815, 1.5195, 24.669862], [5.500042, 0.0, 17.506046], [8.926267, 0.0, 22.196492], [12.352492, 0.0, 26.886938], [12.868414, 1.5195, 17.506046], [16.294639, 1.5195, 22.196492], [19.720864, 1.5195, 26.886938], [15.385757, 0.0, 17.714134], [18.811982, 0.0, 22.40458], [7.501464, 0.0, 27.095026], [8.017386, 1.5195, 17.714134], [11.443611, 1.5195, 22.40458], [14.869836, 1.5195, 27.095026], [10.419581, 0.0, 17.725643], [13.845806, 0.0, 22.416089], [17.272031, 0.0, 27.106535], [17.787952, 1.5195, 17.725643], [6.477434, 1.5195, 22.416089], [9.903659, 1.5195, 27.106535], [15.330203, 0.0, 14.066302], [4.019685, 0.0, 18.756748], [7.44591, 0.0, 23.447194], [7.961832, 1.5195, 14.066302], [11.388057, 1.5195, 18.756748], [14.814282, 1.5195, 23.447194], [8.677575, 0.0, 18.728714], [12.1038, 0.0, 23.41916], [15.530025, 0.0, 28.109606], [16.045947, 1.5195, 18.728714], [19.472172, 1.5195, 23.41916], [8.161654, 1.5195, 28.109606], [10.280108, 0.0, 15.863968], [13.706333, 0.0, 20.554414], [17.132558, 0.0, 25.24486], [17.648479, 1.5195, 15.863968], [6.337961, 1.5195, 20.554414], [9.764186, 1.5195, 25.24486], [13.727671, 0.0, 16.931048], [17.153896, 0.0, 21.621494], [5.843378, 0.0, 26.31194], [6.3593, 1.5195, 16.931048], [9.785525, 1.5195, 21.621494], [13.21175, 1.5195, 26.31194]]}, "structure_after_relaxing_A": {"symbols": ["O", "O", "O", "O", "O", "O", "O", "O", "O", "O", "O", "O", "O", "O", "O", "O", "O", "O", "O", "O", "O", "O", "O", "O", "O", "O", "O", "O", "O", "O", "O", "O", "O", "O", "O", "O", "In", "In", "In", "Al", "Al", "Al", "In", "In", "In", "Al", "Al", "Al", "Al", "Al", "Al", "Al", "Al", "Al", "Al", "Al", "Al", "Al", "Al", "Al", "O", "O", "O", "O", "O", "O", "O", "O", "O", "O", "O", "O", "O", "O", "O", "O", "O", "O", "O", "O", "O", "O", "O", "O", "O", "O", "O", "O", "O", "O", "O", "O", "O", "O", "O", "O", "Ga", "Ga", "Ga", "Ga", "Ga", "Ga", "Ga", "Ga", "Ga", "Ga", "Ga", "Ga", "Ga", "Ga", "Ga", "Ga", "Ga", "Ga", "Ga", "Ga", "Ga", "Ga", "Ga", "Ga"], "cell": [[14.736743, 0.0, 0.0], [0.0, 3.039, 0.0], [5.832709, 0.0, 28.123623]], "positions": [[3.177993, -0.0, 1.145983], [6.539087, 0.0, 5.786772], [9.972458, 0.0, 10.458813], [10.781386, 1.5195, 1.028679], [14.34988, 1.5195, 5.727893], [3.000837, 1.5195, 10.45581], [13.149755, -0.0, 0.97539], [1.925655, 0.0, 5.595489], [5.342326, 0.0, 10.261976], [5.829077, 1.5195, 1.176152], [9.155307, 1.5195, 5.83993], [12.586622, 1.5195, 10.547813], [8.244049, 0.0, 1.319647], [11.50859, 0.0, 6.077166], [14.923054, 0.0, 10.722113], [0.727503, 1.5195, 1.282163], [4.22517, 1.5195, 5.95049], [7.654216, 1.5195, 10.62866], [10.104466, -0.0, 3.330172], [13.51893, 0.0, 7.975119], [16.783471, -0.0, 12.732638], [2.636561, 1.5195, 3.423625], [6.065608, 1.5195, 8.101795], [9.563275, 1.5195, 12.770122], [4.948451, -0.0, 3.790309], [8.365122, 0.0, 8.456796], [11.877766, 0.0, 13.076895], [12.440898, 1.5195, 3.504472], [15.872213, 1.5195, 8.212355], [4.4617, 1.5195, 12.876133], [15.055062, -0.0, 3.593472], [3.75169, 0.0, 8.265513], [7.112784, 0.0, 12.906302], [7.28994, 1.5195, 3.596475], [10.677641, 1.5195, 8.324392], [14.246134, 1.5195, 13.023606], [10.878325, -0.0, 28.134134], [8.40391, 0.0, 4.660533], [11.848793, -0.0, 9.346589], [18.297976, 1.5195, 28.168462], [1.263845, 1.5195, 4.650309], [4.678442, 1.5195, 9.336775], [13.178727, 0.0, 4.705696], [16.62361, 0.0, 9.391752], [5.245161, 0.0, 14.041774], [5.612335, 1.5195, 4.71551], [9.026932, 1.5195, 9.401976], [12.562253, 1.5195, 14.007446], [14.726825, -0.0, 1.812937], [3.481039, 0.0, 6.467255], [6.895007, 0.0, 11.110539], [7.430463, 1.5195, 1.811787], [10.718989, 1.5195, 6.554668], [14.172764, 1.5195, 11.245219], [3.39577, -0.0, 2.941746], [6.809738, 0.0, 7.585029], [10.300695, 0.0, 12.239348], [10.854756, 1.5195, 2.807066], [14.308532, 1.5195, 7.497617], [2.860314, 1.5195, 12.240498], [13.510153, 0.0, 15.020812], [17.014423, 0.0, 19.759819], [5.693249, -0.0, 24.460936], [6.362462, 1.5195, 15.105257], [9.646052, 1.5195, 19.759819], [13.091712, 1.5195, 24.414204], [8.711305, 0.0, 15.008581], [12.048247, 0.0, 19.771328], [15.471746, -0.0, 24.496833], [15.89693, 1.5195, 15.029689], [4.679875, 1.5195, 19.771328], [8.088233, 1.5195, 24.446417], [3.602673, -0.0, 15.369028], [7.197219, 0.0, 19.979416], [10.629279, -0.0, 24.686668], [11.209621, 1.5195, 15.281837], [14.56559, 1.5195, 19.979416], [17.975676, 1.5195, 24.664797], [5.494207, 0.0, 17.48924], [8.926267, 0.0, 22.196492], [12.520813, 0.0, 26.80688], [12.884553, 1.5195, 17.511111], [16.294639, 1.5195, 22.196492], [19.650608, 1.5195, 26.894071], [15.388483, 0.0, 17.679075], [18.811982, 0.0, 22.40458], [7.412181, -0.0, 27.167327], [8.035253, 1.5195, 17.729491], [11.443611, 1.5195, 22.40458], [14.9633, 1.5195, 27.146218], [10.430237, 0.0, 17.714971], [13.845806, 0.0, 22.416089], [17.350076, -0.0, 27.155096], [17.768517, 1.5195, 17.761704], [6.477434, 1.5195, 22.416089], [9.761024, 1.5195, 27.070651], [15.24863, 0.0, 14.020568], [4.019686, 0.0, 18.756748], [7.429683, 0.0, 23.442777], [8.069085, 1.5195, 13.984238], [11.388057, 1.5195, 18.756748], [14.827049, 1.5195, 23.440609], [8.693803, -0.0, 18.733131], [12.103801, 0.0, 23.41916], [15.6116, -0.0, 28.15534], [16.03318, 1.5195, 18.735298], [19.472172, 1.5195, 23.41916], [8.054401, 1.5195, 28.19167], [10.340767, 0.0, 15.840409], [13.706333, 0.0, 20.554414], [17.144425, -0.0, 25.292929], [17.493948, 1.5195, 15.925046], [6.337961, 1.5195, 20.554414], [9.738223, 1.5195, 25.216768], [13.715804, 0.0, 16.882979], [17.153896, 0.0, 21.621494], [5.782719, -0.0, 26.335499], [6.385263, 1.5195, 16.95914], [9.785525, 1.5195, 21.621494], [13.366281, 1.5195, 26.250862]]}}, "run_times": ["r²SCAN relaxation of a strained layer in the DFT code (20 atoms): 19 s on 16 vCPUs (AMD EPYC).", "r²SCAN bands and permittivity of a strained layer in the DFT code (20 atoms): 196 s on 16 vCPUs (AMD EPYC).", "r²SCAN, HSE06, dielectric-dependent hybrid and spin–orbit levels of a strained layer in the DFT code (20 atoms): 56 s on 16 vCPUs (Intel Xeon).", "r²SCAN relaxation of a strained layer in the DFT code (20 atoms): 45 s on 16 vCPUs (AMD EPYC).", "r²SCAN bands and permittivity of a strained layer in the DFT code (20 atoms): 75 s on 16 vCPUs (AMD EPYC).", "r²SCAN, HSE06, dielectric-dependent hybrid and spin–orbit levels of a strained layer in the DFT code (20 atoms): 57 s on 16 vCPUs (AMD EPYC).", "r²SCAN relaxation of the superlattice (120 atoms): 42 s on 16 vCPUs (AMD EPYC)."]}